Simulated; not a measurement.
{"formula": "K2TlSnBr6", "space_group": "P2_1/c", "property": "Bader charges", "method": {"name": "r²SCAN+rVV10, with Bader's analysis of the density", "program": "our DFT code", "known_error": "In our tests on over 100 crystals, our DFT code's and VASP's mean charges of an element differed by 0.01 e in the median, and by about 0.3 e at most, in perchlorates, where our DFT code's match a calculation with all the electrons."}, "notes": ["A Bader charge is not an oxidation state: in a salt it's usually smaller, and in an alloy it also counts how the atoms share the space.", "Our own script averages the atoms' charges, and gives any maximum of the density on a bond between two like atoms of a non-metal or metalloid to those atoms.", "Electrons between the atoms, as in an electride, count as an atom's unless the density has a maximum there.", "The values leave out spin–orbit coupling.", "The remaining notes are on the crystal's structure and ground state.", "Without a U, r²SCAN+rVV10 can turn an insulating oxide or halide with moments into a metal.", "r²SCAN+rVV10 can give a metal moments that are too large, or that the real one lacks, and can choose the wrong order."], "values": {"mean_charges_e": {"K": 0.86, "Tl": 0.68, "Sn": 1.43, "Br": -0.64}, "mean_basin_volumes_Å3": {"K": 22.5, "Tl": 30.7, "Sn": 18.6, "Br": 41.4}}, "structure": {"cell": {"a": 7.466, "b": 8.349, "c": 13.527, "beta": 125.52}, "sites": [["K", "4e", 0.2918, 0.0978, 0.7486], ["Tl", "2a", 0, 0, 0], ["Sn", "2d", 0.5, 0, 0.5], ["Br", "4e", 0.1279, 0.0477, 0.2657], ["Br", "4e", 0.2505, 0.6681, 0.0574], ["Br", "4e", 0.4134, 0.2102, 0.0685]], "relaxed_in": "r²SCAN+rVV10", "starting_structure": "a calculated one from the Alexandria database"}, "ground_state": {"method": "r²SCAN+rVV10", "program": "our DFT code", "energy_above_hull_meV_per_atom": 57, "magnetic_order": "antiferromagnetic"}, "run_times": {"this_property": ["Our DFT code, r²SCAN+rVV10 single point with Bader charges (40 atoms, 72 k-points, spin-polarised): 89 s on 16 vCPUs (AMD EPYC)."]}}